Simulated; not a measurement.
{"property": "charge levels of a point defect", "host": "bixbyite Y₂O₃", "formula": "Y2O3", "space_group": "Ia-3", "defect": "Ca on a site of Y", "symbol": "Ca_Y", "method": "The defects' values and the gaps are calculated by DFT, and not measured. The main ones are the hybrid HSE06's, with PBE0's and r²SCAN's beside them where those were obtained. The program is the DFT code, a plane-wave PAW code, at 420 eV, with one mean-value k-point in each supercell. In every functional the cell is held at r²SCAN's lattice, and the host's sites and the distances between them are r²SCAN's. At each charge r²SCAN relaxed many starts in the small cell (sites, bonds made or broken, spins and random moves), and the best of those in the main cell. HSE06 then relaxed the best few at the charges that might be stable, with further starts where a carrier might settle on one atom. PBE0, whose gap is wider, relaxed HSE06's lowest states again. Charged cells have Kumagai and Oba's correction (Phys. Rev. B 89, 195205), by our own code, with the static permittivity. Band edges are the perfect crystal's in the same functional, a hybrid's from a coarse mesh plus r²SCAN's change to a fine one, and they aren't shifted to the measured gap. As a check of the size, r²SCAN's lowest structures were relaxed again in the large cell. There is no spin–orbit coupling, dispersion term or vibrational energy. Each run's spin is collinear and fixed. Open shells with no net spin were tried only on dangling bonds in a covalent crystal, or where some moments had turned over by themselves. Holes on separate anions were mostly tried only with parallel spins, so their net spin is undecided.", "known_error": "Against 60 measured levels of pairs, most of them in Si and none a deep one in an oxide, this method's HSE06 missed by 0.09 eV on average and by at most 0.42, so close levels or spins may be in the wrong order, and 14 of the 60 came out metastable or at or beyond a band's edge. Against 18 measured binding energies HSE06 missed by 0.21 eV on average and by at most 0.74, nearly always binding too strongly. Other functionals' values weren't checked against measurements. Levels in wide-gap oxides and nitrides are probably less sure, since they move with the share of exact exchange. The large cell moved about 95% of r²SCAN's levels and bindings by 0.09 eV or less, though it tends to move a layered host's further. Searching 61 defects again, with three times the random moves, found a lower state in HSE06 for 5 of them, by 0.2 to 0.5 eV, and at 7 of 183 stable charges.", "definitions": "Each charge has the lowest sites, shape and spin that were found for it, so a level may join states on unlike sites. Levels are thermodynamic. Stable charges, structures and unlabelled values are HSE06's. A level at or just beyond an edge is of a localised state, and may lie inside the real gap, above all where HSE06's is too narrow. Another functional's values are for the same charges, from its own valence band, and may lie outside its own gap. They're left out where no such state was obtained in it, or its lowest isn't counted. A state isn't counted if a carrier has over 30% of its weight spread on the far half of the atoms, so shallow, hydrogen-like levels are missing, and such a donor or acceptor shows as charged across the gap. Nor is one in which the host breaks down at an extreme charge, by joining its anions with more holes than the parts bring or by further atoms leaving their sites, though most that have a milder charge's shape do count, as do most pairs with v_O at +2. Such states weren't searched in full. A state's energy is its cell's less the perfect cell's, with its electrons exchanged at the valence band's top and no reservoir for its atoms. Its nearest atoms are in Å from its middle. An atom's moment is the spin in its share of the cell, which can be a neighbour's dangling bond's. A small v is a vacancy.", "notes_with_values_in_HSE06_unless_they_name_another_method": ["Some of these results are doubtful; see the notes after them."], "band_gap_eV": {"HSE06": 5.66, "PBE0": 6.38, "r2SCAN": 4.68}, "stable_charges_in_HSE06": [1, 0, -1], "charge_transition_levels": [{"transition": "(+1/0)", "above_valence_band_eV": {"HSE06": 0.37, "PBE0": 0.75}, "below_conduction_band_in_HSE06_eV": 5.28}, {"transition": "(0/-1)", "above_valence_band_eV": {"HSE06": 0.6, "PBE0": 0.98}, "below_conduction_band_in_HSE06_eV": 5.06}], "states": [{"method": "HSE06", "charge": 1, "stable_for_fermi_levels_eV": [0.0, 0.37], "net_spin_μB": 2, "structure": "One Ca lies on a 6-fold site of Y, with 6 O at 2.28 to 2.51 Å. Its largest moments, in μB, are 0.80 on O and 0.79 on O.", "energy_eV": {"HSE06": 2037.901}, "of_which_Kumagai_Oba_correction_eV": 0.063, "nearest_atoms": ["Ca 0.00 0.00 0.00", "O -1.27 -1.16 -1.49", "O -1.38 1.39 1.18", "O -0.95 -1.57 1.45", "O 1.27 1.45 -1.35", "O 1.49 1.01 1.72", "O 1.80 -1.42 -1.02"]}, {"method": "HSE06", "charge": 0, "stable_for_fermi_levels_eV": [0.37, 0.6], "net_spin_μB": 1, "structure": "One Ca lies on a 6-fold site of Y, with 6 O at 2.29 to 2.51 Å. Its largest moments, in μB, are 0.80 on O.", "energy_eV": {"HSE06": 2038.276}, "of_which_Kumagai_Oba_correction_eV": 0, "nearest_atoms": ["Ca 0.00 0.00 0.00", "O 1.48 -1.36 -1.10", "O 1.33 1.17 1.56", "O -1.48 -1.04 -1.51", "O 1.03 1.60 -1.40", "O -1.19 -1.46 1.45", "O -1.75 1.43 1.09"]}, {"method": "HSE06", "charge": -1, "stable_for_fermi_levels_eV": [0.6, 5.66], "net_spin_μB": 0, "structure": "One Ca lies on a 6-fold site of Y, with 6 O at 2.37 to 2.38 Å.", "energy_eV": {"HSE06": 2038.879}, "of_which_Kumagai_Oba_correction_eV": 0.162, "nearest_atoms": ["Ca 0.00 0.00 0.00", "O 1.11 1.54 -1.42", "O -1.42 -1.11 -1.54", "O 1.55 -1.42 -1.11", "O -1.55 1.42 1.11", "O 1.42 1.11 1.55", "O -1.11 -1.55 1.42"], "next_state_found": {"method": "HSE06", "higher_by_eV": {"HSE06": 0.08}, "net_spin_μB": 0, "structure": "One Ca lies on a 6-fold site of Y, with 6 O at 2.31 to 2.42 Å."}}, {"method": "HSE06", "charge": -2, "stable_for_fermi_levels_eV": null, "net_spin_μB": 1, "structure": "One Ca lies on a 6-fold site of Y, with 6 O at 2.31 to 2.44 Å. No atom near it has a moment of 0.1 μB.", "energy_eV": {"HSE06": 2044.711}, "of_which_Kumagai_Oba_correction_eV": 0.502}, {"method": "HSE06", "charge": -3, "stable_for_fermi_levels_eV": null, "net_spin_μB": 0, "structure": "One Ca lies on a 6-fold site of Y, with 6 O at 2.32 to 2.45 Å.", "energy_eV": {"HSE06": 2050.889}, "of_which_Kumagai_Oba_correction_eV": 1.123}], "search": {"charges_tried": [-3, -2, -1, 0, 1, 2], "r2SCAN_relaxations_in_the_small_cell": 305, "r2SCAN_relaxations_in_the_main_cell": 24, "HSE06_relaxations": 23}, "host_crystal": {"lattice": "relaxed in r²SCAN", "primitive_cell_Å": ["5.3046 5.3046 5.3046", "5.3046 -5.3046 -5.3046", "-5.3046 5.3046 -5.3046"], "atoms_Å": ["Y 0.0000 0.0000 0.0000", "Y 0.0000 5.3046 0.0000", "Y 0.0000 0.0000 -5.3046", "Y 5.3046 0.0000 0.0000", "Y -2.3069 5.3046 -2.6523", "Y 7.6115 0.0000 -2.6523", "Y 2.3069 0.0000 -2.6523", "Y 2.9977 5.3046 -2.6523", "Y 2.6523 2.9977 0.0000", "Y 2.6523 2.3069 -5.3046", "Y 7.9569 2.3069 0.0000", "Y -2.6523 2.9977 -5.3046", "Y 0.0000 2.6523 -7.6115", "Y 5.3046 2.6523 2.3069", "Y 5.3046 2.6523 -2.9977", "Y 0.0000 2.6523 -2.3069", "O 1.0434 1.4936 -3.9266", "O 4.2612 3.8110 -1.3780", "O -1.0434 3.8110 -3.9266", "O 6.3480 1.4936 -1.3780", "O 1.0434 9.1156 -1.3780", "O 4.2612 -3.8110 -3.9266", "O -1.0434 6.7981 -1.3780", "O 6.3480 -1.4936 -3.9266", "O 1.3780 6.3480 -3.8110", "O 3.9266 -1.0434 -1.4936", "O 1.3780 4.2612 -1.4936", "O 3.9266 1.0434 -3.8110", "O 3.9266 6.3480 3.8110", "O 1.3780 -1.0434 -9.1156", "O 3.9266 4.2612 1.4936", "O 1.3780 1.0434 -6.7981", "O 1.4936 6.6826 1.0434", "O 3.8110 -1.3780 -6.3480", "O 3.8110 6.6826 -1.0434", "O 1.4936 -1.3780 -4.2612", "O 3.8110 3.9266 -4.2612", "O 1.4936 1.3780 -1.0434", "O 1.4936 3.9266 -6.3480", "O 3.8110 1.3780 1.0434"], "static_permittivity_in_r2SCAN_xx_yy_zz": [12.8, 12.8, 12.8], "supercells": {"small": {"atoms": 80, "nearest_image_Å": 10.6}, "main": {"atoms": 160, "nearest_image_Å": 15, "matrix": [[-1, 1, 0], [0, -1, 1], [1, 2, 1]], "k_point": [-0.02, -0.23, -0.25]}, "large": {"atoms": 320, "nearest_image_Å": 18.4}}}, "notes_on_the_results": {"notes_with_values_in_HSE06_unless_they_name_another_method": ["Ca_Y(+1) has a state in which atoms of the host have joined or left their sites to take the further holes, which isn't counted. It would lie under the less positive charges for a Fermi level below 0.87 eV. The state that is given lies 0.76 eV above it.", "In HSE06 the host traps a hole by itself, 0.13 eV from the band's edge, so a further one that a defect holds no more than 0.05 eV deeper isn't counted."]}, "run_times": ["search of many r²SCAN relaxations, four at a time, in the small cell, 6 runs (80 atoms): 781 to 2,796 s each on 16 vCPUs (AMD EPYC).", "r²SCAN relaxation, in the main cell, 25 runs: 56 to 427 s each on 8 vCPUs (AMD EPYC).", "HSE06 band edges, in the primitive cell (40 atoms): 18 s on 32 vCPUs (AMD EPYC).", "r²SCAN band edges, in the primitive cell, 2 runs (40 atoms): 7 to 10 s each on 32 vCPUs (AMD EPYC).", "HSE06 relaxation, in the main cell, 24 runs: 6 to 41 s each on one H100.", "r²SCAN relaxation, in the large cell, 6 runs: 5 to 15 s each on one H100.", "PBE0 relaxation, in the main cell, 7 runs: 7 to 22 s each on one H100.", "PBE0 band edges, in the primitive cell (40 atoms): 13 s on 32 vCPUs (AMD EPYC)."]}